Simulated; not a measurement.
{"subject": "Diffusion of one Pt adatom at a B step (with a triangular microfacet) of Ru(0001)", "series": ["Adatoms at a B step (with a triangular microfacet) of Ru(0001), in which the adatom changes", "Pt adatoms at a B step (with a triangular microfacet) of metals' close-packed faces, in which the substrate's metal changes"], "substrate": "The cell has Ru₁₀₈ and one adatom, in 8.07 × 19.12 Å at 90°, and is 24.6 Å high. It was cut from the hcp crystal (a = 2.691 Å in PBEsol, and r²SCAN+rVV10's c/a of 1.577), with close-packed rows along x, and its lowest 54 atoms are held. The slab is the vicinal (1 0 -1 8) face, whose straight steps have no kinks and lie only four or five rows apart. The clean slab was relaxed in each semilocal method, also from one random shake, which found nothing lower by over 0.02 eV. No other reconstruction was tried, whatever the real face does.", "method": {"PBEsol": "Plane-wave PAW in the DFT code, with a cutoff of 420 eV (the middle of a smooth one), 4 × 2 k-points shifted off Γ, Gaussian smearing of 0.15 eV extrapolated to zero, and a dipole correction. Sites and saddles were run without spin, unless a test of each found a lower magnetic state. Each site and saddle is converged to 0.03 eV/Å on DFT's own forces, and each saddle's DFT curvature along its path is negative or nearly zero, unless a doubt says otherwise. Forces had an SCF tolerance of 1e-6 eV an atom, which is looser than the default. Each energy had the default, and the program's search for lower electronic states. In a magnetic slab that search keeps the order of the slab's moments.", "r²SCAN+rVV10": "Converged in the same way at its own lattice constant (+0.2%), with a cutoff of 570 eV. Its points began at PBEsol's, and it had no search of its own for other sites or paths.", "RPBE": "Converged in the same way at its own lattice constant (+1.6%), with a cutoff of 420 eV. Its points began at PBEsol's, and it had no search of its own for other sites or paths.", "search": "The learned potential PET-MAD-S v1.6.0 and then PET-OMAD-S v1.0.0, corrected to this case's 36 PBEsol points, proposed the structures. From 17 unlike places it found 9 sites and traced 5 paths between sites, and 3 exchanges with one surface atom, of which DFT followed the lowest if it came within about 0.6 eV of the hops. Every energy here is DFT's, but which sites a saddle joins, and the stability of each point in other directions, rest on that corrected potential.", "left_out": "The energies have no zero-point or thermal part, and no spin–orbit coupling. The cell is neutral, and the surface has no defects but those named."}, "known_errors": ["Against 5 measured barriers along steps, r²SCAN+rVV10's median error is 35% (0.27 eV), and against 10 measured Ehrlich–Schwoebel barriers it is 0.15 eV (120% of their mean size), with 0.68 eV the worst. PBEsol's are 39% and 136%, and RPBE's 30% and 98%. Always guessing the median measured value would err by 18% and 0.05 eV (44%), so both miss our marks. It was noticed afterwards that one measured descent probably counts from a trap at the step's brink. Counted so, r²SCAN+rVV10's median error falls to 0.10 eV (85%), which still misses. Real steps have kinks, at which descent can be easier. On flat faces, mostly of metals, r²SCAN+rVV10's barriers have a median error of 26% against 87 measurements, which misses our mark of 20%.", "Against 26 measured adsorption energies of metal atoms, nearly all on metals, r²SCAN+rVV10's median error is 26% (0.53 eV; always guessing the measured median gives 15%), and it binds too strongly in 21. That misses our mark of 10%.", "A harder search from other starts, begun on another potential, was made for 7 random cases of this sort (1 slower one had not ended, and may do worse). It changed none of 27 barriers by over 0.03 eV, and 1 more had a value in only one of the searches. Rearranged structures are only met by chance, and it met one over 0.1 eV below the usual search's lowest in none of those cases.", "In 4 random cases at steps, one more layer with a finer k-mesh and more vacuum changed barriers by a mean of 0.02 eV (4% of their mean size) and at most 0.05 eV, and adsorption energies by a mean of 0.01 eV (1% or less of their mean size) and at most 0.01 eV. It changed one case's Ehrlich–Schwoebel barriers by more, from +0.09 to -0.06 eV by a hop, and from -0.07 to -0.16 by exchange. Wider terraces weren't tried. "], "meanings": "An adsorption energy is from the clean slab and the free atom, and is negative where the atom binds. The terrace's hop runs along the step, between the first and second rows behind the edge's own. A barrier for descending counts from the lowest site at the brink, or from the terrace's if the brink has none. An Ehrlich–Schwoebel barrier is the descent's saddle less that of the terrace's hop. In an exchange the adatom takes the place of an atom of the edge, and pushes it out to the step's foot. Exchange on the terrace and along the foot isn't covered, though on some (100) faces it is the terrace's easier move.", "doubts": ["Some of these results are doubtful; see the notes after them."], "energies_eV": {"barrier for hopping on the terrace": {"PBEsol": 0.334, "r²SCAN+rVV10": 0.346, "RPBE": 0.292}, "barrier for hopping along the step's foot": {"PBEsol": 0.73, "r²SCAN+rVV10": 0.702, "RPBE": 0.614}, "barrier for descending by a hop": {"PBEsol": 0.446, "r²SCAN+rVV10": 0.407, "RPBE": 0.33}, "Ehrlich–Schwoebel barrier, by a hop": {"PBEsol": 0.151, "r²SCAN+rVV10": 0.128, "RPBE": 0.061}, "barrier for descending by exchange": {"PBEsol": 0.907, "r²SCAN+rVV10": 0.744, "RPBE": 0.884}, "Ehrlich–Schwoebel barrier, by exchange": {"PBEsol": 0.612, "r²SCAN+rVV10": 0.465, "RPBE": 0.615}, "energy at the step's foot, from the terrace": {"PBEsol": -0.85, "r²SCAN+rVV10": -0.796, "RPBE": -0.602}, "adsorption energy at the step's foot": {"PBEsol": -6.666, "r²SCAN+rVV10": -6.357, "RPBE": -5.23}}, "agreement_between_methods": ["The barrier for hopping along the step's foot spans 0.116 eV among these 3 methods, or 17% of their mean size.", "The adsorption energy at the step's foot spans 1.436 eV among these 3 methods, or 24% of their mean size.", "Of descent by a hop and descent by exchange, descent by a hop is lower in PBEsol, r²SCAN+rVV10 and RPBE.", "They agree on the sign of each energy that more than one of them gives."], "rates_per_second": {"about": "At 25, 100, 250 and 400 °C, for crossing one copy of that saddle from the site that its barrier counts from, by transition-state theory with no tunnelling or recrossing. Every method takes PBEsol's prefactors, which treat the adatom alone, on a held slab, as a quantum harmonic oscillator. The prefactors haven't been checked against measurements, and an error of 0.1 eV in a barrier changes a rate 49-fold at 25 °C and 5.6-fold at 400 °C.", "hopping on the terrace": {"prefactor": "2.0e12, 2.0e12, 2.0e12, 2.0e12 (from vibrations of 2.1, 2.2 and 4.3 THz at the site, and 2.3 and 4.4 THz across the saddle)", "PBEsol": "4.4e6, 6.0e7, 1.2e9, 6.2e9", "r²SCAN+rVV10": "2.8e6, 4.2e7, 9.1e8, 5.0e9", "RPBE": "2.3e7, 2.2e8, 3.0e9, 1.3e10", "fastest_over_slowest": "8.2, 5.4, 3.3, 2.5"}, "hopping along the step's foot": {"prefactor": "1.2e12, 1.2e12, 1.2e12, 1.2e12 (from vibrations of 1.5, 2.7 and 4.1 THz at the site, and 3.7 and 3.8 THz across the saddle)", "PBEsol": "5.5e-1, 1.7e2, 1.1e5, 4.1e6", "r²SCAN+rVV10": "1.6e0, 4.0e2, 2.1e5, 6.7e6", "RPBE": "5.0e1, 6.1e3, 1.5e6, 3.0e7", "fastest_over_slowest": "91, 37, 13, 7.4"}, "descending by a hop": {"prefactor": "1.2e12, 1.2e12, 1.2e12, 1.2e12 (from vibrations of 1.8, 1.9 and 4.5 THz at the site, and 2.7 and 4.6 THz across the saddle)", "PBEsol": "3.6e4, 1.2e6, 6.3e7, 5.7e8", "r²SCAN+rVV10": "1.6e5, 4.0e6, 1.5e8, 1.1e9", "RPBE": "3.3e6, 4.4e7, 8.3e8, 4.2e9", "fastest_over_slowest": "91, 37, 13, 7.4"}, "descending by exchange": {"prefactor": "2.0e12, 2.0e12, 2.0e12, 2.0e12 (assumed to be that for hopping on the terrace, so these rates may be tenfold off or more)", "PBEsol": "9.2e-4, 1.1e0, 3.6e3, 3.2e5", "r²SCAN+rVV10": "5.2e-1, 1.8e2, 1.3e5, 5.3e6", "RPBE": "2.2e-3, 2.3e0, 6.0e3, 4.7e5", "fastest_over_slowest": "5.7e2, 1.6e2, 37, 17"}}, "sites_and_saddles_in_PBEsol": {"terrace site": {"nearest_neighbours_A": "3 Ru at 2.51", "distance_beyond_the_edge's_row_A": -3.75, "height_over_the_edge's_row_A": 1.96, "most_displaced_atom_of_the_slab": "Ru, by 0.11 Å", "adatom's_Bader_charge_e": -0.37, "adatom's_Hirshfeld_moment_muB": 0.0, "change_in_the_work_function_eV": -0.13, "atoms_around_the_adatom_A": "Pt 0.00 0.00 0.00; Ru 0.00 2.03 -1.48; Ru 1.42 -0.41 -2.04; Ru -1.42 -0.41 -2.04; Ru 2.70 1.94 -1.54; Ru -2.70 1.94 -1.54; Ru 0.00 -2.64 -2.57; Ru 0.00 0.87 -3.87"}, "saddle on the terrace": {"energy_over_the_terrace_site_eV": 0.334, "nearest_neighbours_A": "1 Ru at 2.47, 1 Ru at 2.48, 1 Ru at 2.88", "distance_beyond_the_edge's_row_A": -3.28, "height_over_the_edge's_row_A": 2.04, "most_displaced_atom_of_the_slab": "Ru, by 0.09 Å", "adatom's_Bader_charge_e": -0.37, "adatom's_Hirshfeld_moment_muB": 0.0, "change_in_the_work_function_eV": -0.11, "adatom's_rough_share_of_the_motion_along_the_path": 0.95, "atoms_around_the_adatom_A": "Pt 0.00 0.00 0.00; Ru -0.56 -0.85 -2.25; Ru 0.88 1.57 -1.70; Ru -1.81 1.46 -1.70; Ru 2.17 -0.80 -2.22; Ru -0.50 3.67 -1.26; Ru -3.20 -0.81 -2.24; Ru 0.85 0.42 -4.07"}, "site at the brink": {"energy_over_the_terrace_site_eV": 0.04, "nearest_neighbours_A": "1 Ru at 2.53, 2 Ru at 2.54", "distance_beyond_the_edge's_row_A": -1.42, "height_over_the_edge's_row_A": 2.02, "most_displaced_atom_of_the_slab": "Ru, by 0.06 Å", "adatom's_Bader_charge_e": -0.38, "adatom's_Hirshfeld_moment_muB": 0.0, "change_in_the_work_function_eV": -0.09, "atoms_around_the_adatom_A": "Pt 0.00 0.00 0.00; Ru 0.00 1.88 -1.69; Ru -1.37 -0.36 -2.11; Ru 1.37 -0.36 -2.11; Ru -2.71 1.85 -1.64; Ru 2.71 1.85 -1.64; Ru 0.00 -2.64 -2.63; Ru 0.00 0.86 -3.96"}, "saddle of the descent by a hop": {"energy_over_the_terrace_site_eV": 0.485, "nearest_neighbours_A": "2 Ru at 2.41", "distance_beyond_the_edge's_row_A": 1.16, "height_over_the_edge's_row_A": 1.58, "most_displaced_atom_of_the_slab": "Ru, by 0.12 Å", "adatom's_Bader_charge_e": -0.37, "adatom's_Hirshfeld_moment_muB": 0.0, "change_in_the_work_function_eV": 0.0, "adatom's_rough_share_of_the_motion_along_the_path": 0.98, "atoms_around_the_adatom_A": "Pt 0.00 0.00 0.00; Ru 1.46 -0.76 -1.76; Ru -1.46 -0.75 -1.76; Ru 0.00 0.57 -3.55; Ru 0.00 -2.95 -2.27; Ru 1.34 2.81 -3.12; Ru -1.35 2.81 -3.12"}, "saddle of the descent by exchange": {"energy_over_the_terrace_site_eV": 0.946, "nearest_neighbours_A": "1 Ru at 2.45, 1 Ru at 2.48, 1 Ru at 2.55", "distance_beyond_the_edge's_row_A": -0.76, "height_over_the_edge's_row_A": 1.45, "most_displaced_atom_of_the_slab": "Ru, by 1.20 Å, with its neighbours 1 Ru at 2.37, 1 Pt at 2.45, 1 Ru at 2.54, 1 Ru at 2.62 Å", "adatom's_Bader_charge_e": -0.44, "adatom's_Hirshfeld_moment_muB": 0.0, "change_in_the_work_function_eV": 0.02, "adatom's_rough_share_of_the_motion_along_the_path": 0.31, "atoms_around_the_adatom_A": "Pt 0.00 0.00 0.00; Ru 0.37 2.20 -1.01; Ru -1.34 -1.19 -1.72; Ru 1.52 -1.15 -1.70; Ru -2.55 1.05 -1.21; Ru 2.76 1.13 -1.25; Ru 0.11 0.12 -3.54; Ru -1.21 2.42 -2.98; Ru 0.11 -3.41 -2.24"}, "site at the step's foot": {"energy_over_the_terrace_site_eV": -0.85, "nearest_neighbours_A": "1 Ru at 2.55, 4 Ru at 2.67", "distance_beyond_the_edge's_row_A": 2.34, "height_over_the_edge's_row_A": 0.06, "most_displaced_atom_of_the_slab": "Ru, by 0.06 Å", "adatom's_Bader_charge_e": -0.43, "adatom's_Hirshfeld_moment_muB": 0.0, "change_in_the_work_function_eV": 0.03, "atoms_around_the_adatom_A": "Pt 0.00 0.00 0.00; Ru 0.00 -0.94 -2.37; Ru 1.35 1.33 -1.87; Ru -1.35 1.33 -1.87; Ru 1.36 -2.23 -0.56; Ru -1.36 -2.23 -0.56; Ru 2.71 -0.92 -2.33; Ru -2.71 -0.92 -2.33; Ru 0.00 3.64 -1.39"}, "saddle along the step's foot": {"energy_over_the_terrace_site_eV": -0.12, "nearest_neighbours_A": "2 Ru at 2.46, 2 Ru at 2.85", "distance_beyond_the_edge's_row_A": 2.33, "height_over_the_edge's_row_A": 0.13, "most_displaced_atom_of_the_slab": "Ru, by 0.14 Å", "adatom's_Bader_charge_e": -0.38, "adatom's_Hirshfeld_moment_muB": 0.0, "change_in_the_work_function_eV": 0.01, "adatom's_rough_share_of_the_motion_along_the_path": 0.97, "atoms_around_the_adatom_A": "Pt 0.00 0.00 0.00; Ru 0.00 -2.39 -0.60; Ru 0.00 1.40 -2.02; Ru -1.35 -0.90 -2.34; Ru 1.35 -0.90 -2.34; Ru -2.69 -2.27 -0.61; Ru 2.69 -2.27 -0.61; Ru -2.68 1.34 -1.95; Ru 2.68 1.34 -1.95; Ru -1.34 3.66 -1.46; Ru 1.34 3.66 -1.46"}}, "clean_surface": {"work_function_eV": {"PBEsol": 4.85, "r²SCAN+rVV10": 4.81, "RPBE": 4.54}, "largest_Hirshfeld_moment_of_an_atom_muB": {"PBEsol": 0.0, "r²SCAN+rVV10": 0.88, "RPBE": 0.0}}, "free_atom": {"moment_muB": {"PBEsol": 2.0, "r²SCAN+rVV10": 2.0, "RPBE": 2.0}, "has_fractional_occupations_in": ["PBEsol"]}, "notes_on_the_results": {"doubts": ["For the terrace site, saddle on the terrace, saddle of the descent by a hop and saddle of the descent by exchange, the program warned in r²SCAN+rVV10 that it couldn't confirm the electronic state as the lowest.", "The clean slab is magnetic in r²SCAN+rVV10 (up to 0.88 μB on an atom), but not in PBEsol and RPBE. That magnetism may be an error of the functional, which its values then carry."]}, "run_times": ["r²SCAN+rVV10 relaxation of a bulk metal in the DFT code (2 atoms): 12 s on 8 vCPUs (AMD EPYC).", "r²SCAN+rVV10 relaxation of a clean slab (108 atoms): 2,992 s on 32 vCPUs (AMD EPYC).", "PBEsol relaxation of a bulk metal in the DFT code (2 atoms): 8 s on 8 vCPUs (AMD EPYC).", "PBEsol relaxation of a clean slab, 2 runs (108 atoms): 155 to 531 s each on 16 vCPUs (AMD EPYC).", "search for sites and paths on the learned potential PET-MAD-S v1.6.0 (109 atoms): 244 s on 8 vCPUs (Intel Xeon).", "PBEsol single points that steer the search in the DFT code, 8 runs (109 atoms): 150 to 1,271 s each on 16 vCPUs (AMD EPYC, AMD EPYC 9755, Intel Xeon, Intel Xeon Platinum 8488C).", "search for sites and paths on the learned potential PET-OMAD-S v1.0.0, corrected to the DFT points so far, 3 runs (109 atoms): 300 to 439 s each on 8 vCPUs (AMD EPYC).", "PBEsol points that settle a minimum, and its search for lower states, in the DFT code, 3 runs (109 atoms): 654 to 1,306 s each on 16 vCPUs (AMD EPYC, Intel Xeon).", "PBEsol points that settle a saddle, and its search for lower states, in the DFT code, 4 runs (109 atoms): 639 to 972 s each on 16 vCPUs (AMD EPYC, Intel Xeon).", "PBEsol single point of a clean slab, with the search for lower states, in the DFT code (108 atoms): 461 s on 16 vCPUs (AMD EPYC).", "PBEsol states of a free atom in the DFT code (1 atoms): 16 s on 8 vCPUs (AMD EPYC).", "PBEsol single points for the adatom's vibrations in the DFT code, 6 runs (109 atoms): 627 to 968 s each on 16 vCPUs (AMD EPYC 9755).", "single point of the clean slab, with no result as it ran out of memory: 4,210 s on 16 vCPUs (AMD EPYC).", "r²SCAN+rVV10 single point of a clean slab, with the search for lower states, in the DFT code (108 atoms): 8,519 s on 32 vCPUs (AMD EPYC 9755).", "r²SCAN+rVV10 states of a free atom in the DFT code (1 atoms): 323 s on 8 vCPUs (AMD EPYC).", "r²SCAN+rVV10 points that settle a minimum, and its search for lower states, in the DFT code, 3 runs (109 atoms): 4,725 to 11,652 s each on 32 vCPUs (AMD EPYC, Intel Xeon).", "r²SCAN+rVV10 points that settle a saddle, and its search for lower states, in the DFT code, 4 runs (109 atoms): 3,265 to 8,412 s each on 32 vCPUs (AMD EPYC, Intel Xeon).", "RPBE relaxation of a bulk metal in the DFT code (2 atoms): 8 s on 8 vCPUs (AMD EPYC).", "RPBE relaxation of a clean slab, 2 runs (108 atoms): 160 to 691 s each on 16 vCPUs (AMD EPYC).", "RPBE single point of a clean slab, with the search for lower states, in the DFT code (108 atoms): 752 s on 16 vCPUs (AMD EPYC).", "RPBE states of a free atom in the DFT code (1 atoms): 24 s on 8 vCPUs (AMD EPYC).", "RPBE points that settle a minimum, and its search for lower states, in the DFT code, 3 runs (109 atoms): 858 to 2,224 s each on 16 vCPUs (Intel Xeon).", "RPBE points that settle a saddle, and its search for lower states, in the DFT code, 4 runs (109 atoms): 633 to 2,843 s each on 16 vCPUs (AMD EPYC, Intel Xeon)."]}